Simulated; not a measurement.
{"formula": "MgNbMn4", "space_group": "F-43m", "property": "Bader charges", "method": {"name": "r²SCAN, with Bader's analysis of the density", "program": "our DFT code", "known_error": "In our tests on over 100 crystals, our DFT code's and VASP's mean charges of an element differed by 0.01 e in the median, and by about 0.3 e at most, in perchlorates, where our DFT code's match a calculation with all the electrons."}, "notes": ["A Bader charge is not an oxidation state: in a salt it's usually smaller, and in an alloy it also counts how the atoms share the space.", "Our own script averages the atoms' charges, and gives any maximum of the density on a bond between two like atoms of a non-metal or metalloid to those atoms.", "Electrons between the atoms, as in an electride, count as an atom's unless the density has a maximum there.", "The remaining notes are on the crystal's structure and ground state.", "r²SCAN can give a metal moments that are too large, or that the real one lacks, and can choose the wrong order."], "caution": "The crystal's structure or ground state is in some doubt; see the notes after the results.", "values": {"mean_charges_e": {"Mg": 1.56, "Nb": 0.43, "Mn": -0.5}, "mean_basin_volumes_Å3": {"Mg": 5.5, "Nb": 18.6, "Mn": 15.8}}, "structure": {"cell": {"a": 7.04}, "sites": [["Mg", "4a", 0, 0, 0], ["Nb", "4c", 0.25, 0.25, 0.25], ["Mn", "16e", 0.6257, 0.6257, 0.6257]], "relaxed_in": "r²SCAN", "starting_structure": "a calculated one from the Alexandria database"}, "ground_state": {"method": "r²SCAN", "program": "our DFT code", "energy_above_hull_meV_per_atom": 109, "magnetic_order": "antiferromagnetic"}, "notes_on_the_results": {"notes": ["The remaining notes are on the crystal's structure and ground state.", "In its magnetic order, a distortion strains the crystal by up to 0.5% and shifts atoms by up to 0.03 Å, which is averaged out in the structure that is given."]}, "run_times": {"this_property": ["Our DFT code, r²SCAN single point with Bader charges (12 atoms, 490 k-points, spin-polarised): 28 s on 16 vCPUs (AMD EPYC)."]}}